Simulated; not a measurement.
{"formula": "SrPdTeO6", "space_group": "P312", "property": "elastic stiffness", "method": {"name": "r²SCAN, from the stresses under strains of about 1% with the atoms relaxed, at 0 K", "program": "dft", "known_error": "In our tests of r²SCAN on semiconductors and insulators without moments, the bulk modulus was typically 6% from the measured one (167 crystals), and the shear modulus 4%, mostly too high (57)."}, "notes": ["The constants are the independent ones, in Voigt's notation, with x along a and y in the plane of a and b.", "The first three moduli are a polycrystal's, as Hill's means of Reuss's and Voigt's bounds, and they give the sound speeds and the Debye temperature. The hydrostatic bulk modulus is a single crystal's, in the limit of zero pressure. The minimum conductivity is Cahill's estimate of what vibrations alone would carry in the same solid fully disordered, at high temperature, and isn't the crystal's.", "An elastically stable crystal can still have unstable vibrations.", "The values leave out spin–orbit coupling.", "The remaining notes are on the crystal's structure and ground state.", "In our tests on compounds of Rh, Ir, Pd, Pt or Au with oxygen or a halogen, the gap in r²SCAN was typically 30 to 50% narrower than HSE06's, which may itself be too wide."], "values": {"bulk_modulus_GPa": 105, "shear_modulus_GPa": 48.3, "young_modulus_GPa": 126, "poisson_ratio": 0.3, "elastically_stable": true, "elastic_constants_GPa": {"C11": 221, "C12": 107, "C13": 61.7, "C33": 116, "C44": 44.0, "C15": -14.0}, "density_g_per_cm3": 5.47, "hydrostatic_bulk_modulus_GPa": 97.4, "bulk_modulus_bounds_GPa": [97.4, 113], "shear_modulus_bounds_GPa": [45.7, 50.9], "universal_anisotropy_index": 0.73, "bulk_over_shear_modulus": 2.18, "young_moduli_along_x_y_z_GPa": [150, 150, 93.2], "linear_compressibilities_along_x_y_z_per_TPa": [1.8, 1.8, 6.68], "longitudinal_sound_speed_km_per_s": 5.57, "transverse_sound_speed_km_per_s": 2.97, "mean_sound_speed_km_per_s": 3.32, "debye_temperature_K": 409, "minimum_lattice_thermal_conductivity_W_per_m_K": 1.1}, "structure": {"cell": {"a": 5.193, "c": 5.425}, "sites": [["Sr", "1a", 0, 0, 0], ["Pd", "1d", "1/3", "2/3", 0.5], ["Te", "1f", "2/3", "1/3", 0.5], ["O", "6l", 0.3756, 0.0094, 0.7004]], "relaxed_in": "r²SCAN", "starting_structure": "a calculated one, made by putting other elements into a structure from the Materials Project or the Crystallography Open Database and relaxing it with the learned potential PET-OMat"}, "ground_state": {"method": "r²SCAN", "program": "dft", "energy_above_hull_meV_per_atom": 0, "magnetic_order": "none"}, "run_times": {"this_property": ["r²SCAN relaxation in a fixed cell for the elastic constants, 4 runs (9 atoms, 150 k-points, 5 steps): 8 to 19 s each on 16 vCPUs, summing to 48 s.", "r²SCAN relaxation in a fixed cell for the elastic constants (9 atoms, 150 k-points, 1 step): 9 s on 4 vCPUs (Intel Xeon 6975P-C).", "Together these used 13 vCPU-minutes."]}}